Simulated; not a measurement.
{"formula": "Li4PdSnO6", "space_group": "C2", "property": "Bader charges", "method": {"name": "r²SCAN, with Bader's analysis of the density", "program": "our DFT code", "known_error": "In our tests on over 100 crystals, our DFT code's and VASP's mean charges of an element differed by 0.01 e in the median, and by about 0.3 e at most, in perchlorates, where our DFT code's match a calculation with all the electrons."}, "notes": ["A Bader charge is not an oxidation state: in a salt it's usually smaller, and in an alloy it also counts how the atoms share the space.", "Our own script averages the atoms' charges, and gives any maximum of the density on a bond between two like atoms of a non-metal or metalloid to those atoms.", "The values leave out spin–orbit coupling.", "The remaining notes are on the crystal's structure and ground state.", "The gap of an oxide of Zn, Cd, In or tetravalent Sn in r²SCAN is often half the real one."], "structure": {"cell": {"a": 5.19, "b": 9.042, "c": 5.132, "beta": 109.05}, "sites": [["Li", "2a", 0, 0, 0], ["Li", "2a", 0, 0.3082, 0], ["Li", "2a", 0, 0.6288, 0], ["Li", "2b", 0, 0.4755, 0.5], ["Pd", "2b", 0, 0.1427, 0.5], ["Sn", "2b", 0, 0.8102, 0.5], ["O", "4c", 0.2275, 0.9797, 0.7379], ["O", "4c", 0.2444, 0.149, 0.2659], ["O", "4c", 0.2432, 0.2983, 0.7339]], "relaxed_in": "r²SCAN", "starting_structure": "a calculated one from the Open Quantum Materials Database"}, "values": {"mean_charges_e": {"Li": 0.9, "Pd": 1.42, "Sn": 2.5, "O": -1.26}, "mean_basin_volumes_Å3": {"Li": 3.0, "Pd": 10.7, "Sn": 9.7, "O": 13.6}}, "ground_state": {"method": "r²SCAN", "program": "our DFT code", "energy_above_hull_meV_per_atom": 0, "magnetic_order": "none"}, "run_times": {"this_property": ["Our DFT code, r²SCAN single point with Bader charges (12 atoms, 336 k-points): 40 s on 4 vCPUs (Intel Xeon)."]}}